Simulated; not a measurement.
{"formula": "Ti6Bi2N", "space_group": "P-3m1", "property": "plasma frequency and Fermi velocity", "method": {"name": "r²SCAN", "program": "The DFT code and BoltzTraP2 26.3.1", "known_error": "In our tests on 28 metals, its plasma frequencies missed the measured ones by 13% in the median and were mostly too high, most of all in the magnets Fe and FeSn, at 1.7 and 2.6 times the measured."}, "notes": ["BoltzTraP2 interpolated the bands from 371 irreducible k-points. The sums over the Fermi surface are at 300 K, without spin–orbit coupling. The plasma frequency is Drude's, unscreened. All electrons are taken to have one mean free path λ, which isn't calculated. Correlations that make electrons heavier are left out.", "These are the figures of the magnetic order that is given, and can change much with that order."], "caution": "The crystal's structure or ground state is in some doubt; see the notes after the results.", "values": {"plasma_frequency_eV": 2.19, "rms_fermi_velocity_1e5_m_per_s": 1.89, "resistivity_times_mean_free_path_1e-16_ohm_m2": 20.3, "lowest_plasma_frequency_eV": 2.05, "highest_plasma_frequency_eV": 2.44, "resistivity_times_mean_free_path_along_best_axis_1e-16_ohm_m2": 17.2, "resistivity_times_mean_free_path_along_worst_axis_1e-16_ohm_m2": 22.4}, "structure": {"cell": {"a": 5.979, "c": 4.877}, "sites": [["Ti", "6i", 0.1587, 0.8413, 0.2614], ["Bi", "2d", "1/3", "2/3", 0.7584], ["N", "1a", 0, 0, 0]], "relaxed_in": "r²SCAN", "starting_structure": "a calculated one from the Alexandria database"}, "ground_state": {"method": "r²SCAN", "program": "dft", "energy_above_hull_meV_per_atom": 64, "magnetic_order": "antiferromagnetic", "kind_of_order_is_decided_in_this_method": false}, "notes_on_the_results": {"notes": ["The plasma frequency is 2.05 eV in the ab plane and 2.44 along c, with a root mean square of 2.19. On their own k-mesh, these sums have 0.85 states per eV and atom at the Fermi level.", "The resistivity times λ is 22.4 × 10⁻¹⁶ Ω m² in the ab plane and 17.2 along c, with a harmonic mean of 20.3.", "The remaining notes are on the crystal's structure and ground state.", "The magnetic order is undecided, since the lowest states are too close to rank with confidence. DFT often gives a metal weak moments that the real one lacks, so this one's may not be real.", "In its magnetic order, a distortion strains the crystal by up to 0.3%, which is averaged out in the structure that is given."]}, "run_times": {"this_property": ["r²SCAN single point with band energies, 3 runs (9 atoms, 750 k-points, spin-polarised): from 63 s (bands at 140 k-points) to 78 s (bands at 371 k-points) on 16 vCPUs (AMD EPYC), summing to 3.5 min.", "BoltzTraP2, band interpolation and Boltzmann transport, 2 runs (9 atoms, 12 bands): 5 s (140 irreducible k-points) and 5 s (371 irreducible k-points) on 4 vCPUs (AMD EPYC).", "Together these used 57 vCPU-minutes."]}}